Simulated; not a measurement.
{"material": "amorphous Hf₅₀Lu₃₉Si₁₁ oxynitride with 47% N", "nominal_atomic_percent": {"Hf": 20.31, "Lu": 15.84, "N": 27.91, "O": 31.47, "Si": 4.47}, "how_its_cells_were_made": "The learned potential PET-MAD-S 1.6 cooled 6 melts of about 100 atoms (starting temperature 4400 to 4500 K) at 98 to 300 K/ps, with its pressure corrected to DFT's, to 45% of their starting temperature, and then to 300 K in a few ps. VASP, in r²SCAN+rVV10 without spin, then relaxed each glass's atoms and volume at 0 K. Springs kept the hot anions from pairing. So fast a quench leaves more disorder than a real glass has, and the composition may really crystallise or unmix.", "cell": "Number 2 of 6. One cell's values scatter about the glass's.", "atoms_in_the_cell": {"Hf": 20, "Lu": 16, "N": 28, "O": 32, "Si": 5}, "structure": {"method": "A learned potential's quench, last relaxed in r²SCAN+rVV10 by our DFT code.", "cubic_cell_side_angstrom": 10.998, "positions_angstrom": {"Hf": [[2.59, 8.67, 10.72], [10.57, 10.57, 1.54], [9.91, 0.88, 4.81], [0.52, 2.8, 6.97], [3.64, 4.96, 10.28], [2.55, 10.83, 2.79], [7.09, 2.73, 10.18], [6.93, 0.59, 1.6], [0.42, 5.8, 0.57], [9.83, 4.53, 4.78], [9.78, 0.8, 9.71], [1.38, 2.93, 2.97], [1.36, 10.98, 7.99], [6.8, 1.05, 7.39], [4.52, 2.91, 1.93], [5.48, 8.88, 2.1], [2.52, 4.81, 5.36], [9.32, 2.89, 1.75], [8.45, 3.83, 7.49], [3.09, 8.17, 5.43]], "Lu": [[6.17, 7.02, 4.93], [3.67, 6.2, 2.54], [8.39, 8.17, 0.87], [10.17, 8.48, 9.47], [5.47, 0.42, 4.25], [4.17, 1.08, 10.29], [1.3, 2.78, 10.62], [0.57, 7.69, 3.45], [0.84, 5.83, 8.15], [6.49, 6.61, 8.44], [4.24, 3.22, 7.65], [6.9, 5.35, 2.05], [6.43, 3.73, 4.77], [8.85, 9.71, 6.98], [8.51, 8.87, 3.85], [4.62, 9.6, 7.93]], "N": [[0.18, 3.91, 1.63], [10.5, 10.24, 8.33], [9.59, 10.0, 10.91], [6.71, 9.72, 0.48], [2.93, 10.29, 9.47], [7.89, 5.49, 6.13], [2.39, 6.59, 6.74], [9.99, 8.72, 2.33], [0.53, 1.75, 8.85], [10.07, 6.64, 4.77], [1.5, 4.97, 10.17], [0.79, 3.68, 4.8], [6.89, 10.31, 8.46], [10.37, 4.49, 7.35], [8.36, 2.0, 8.67], [5.94, 2.22, 3.26], [2.74, 9.92, 6.57], [4.63, 5.33, 8.46], [5.03, 0.39, 6.44], [7.59, 4.78, 9.11], [8.51, 3.98, 3.34], [7.1, 7.52, 2.73], [3.38, 3.02, 9.96], [4.74, 4.8, 1.07], [8.19, 4.05, 0.55], [4.86, 7.61, 6.81], [4.51, 10.69, 2.32], [5.69, 1.86, 0.57]], "O": [[5.56, 1.91, 8.89], [6.6, 3.02, 6.74], [9.61, 6.3, 10.66], [3.99, 7.93, 1.09], [4.29, 4.01, 5.66], [3.03, 4.06, 3.21], [7.14, 6.44, 0.17], [2.38, 6.53, 4.26], [8.01, 8.17, 9.47], [3.12, 7.28, 9.23], [2.02, 9.21, 3.92], [1.56, 9.97, 1.18], [0.86, 7.69, 10.39], [5.51, 8.32, 9.48], [7.92, 8.07, 5.87], [10.73, 1.45, 0.48], [2.7, 1.57, 7.1], [9.93, 9.91, 5.1], [5.56, 5.4, 3.75], [1.61, 6.67, 1.83], [9.84, 7.39, 7.48], [3.22, 0.84, 4.51], [2.07, 4.09, 7.29], [0.37, 0.9, 6.16], [9.03, 0.89, 2.71], [9.42, 2.68, 5.79], [2.69, 1.85, 1.62], [8.03, 0.41, 5.88], [4.58, 8.09, 3.95], [0.61, 0.97, 3.22], [6.92, 10.21, 3.25], [8.23, 1.47, 0.31]], "Si": [[8.22, 5.39, 10.53], [3.36, 0.45, 6.1], [9.06, 6.8, 6.13], [3.73, 6.66, 7.8], [6.8, 9.28, 9.8]]}}, "density": {"method": "The volume that VASP's r²SCAN+rVV10 gave after the learned potential's quench.", "known_error": "It was 4% from the measured density (root mean square) in 45 oxide glasses and dense films.", "g_per_cm3": 9.26}, "thermal_conductivity": {"method": "Calculated by the harmonic theory of Allen and Feldman, in r²SCAN+rVV10 without spin, by our plane-wave PAW DFT code. That relaxed the cell's atoms again at its volume, to 0.003 eV/Å, and found its force constants by perturbation theory, at 500 eV and Γ. They were interpolated to 4×4×4 wavevectors, with the long-ranged forces of the Born charges. A mode's diffusivity sums its couplings to the others by the heat flux, and we gave that sum's delta function a Gaussian's standard deviation of 1.1 meV, which is four spacings of the lower half of the modes. The modes have Bose–Einstein statistics, and the structure is frozen at every temperature. Anharmonicity, the long free paths of sound waves, any electrons' heat and a film's interfaces are left out.", "known_error": "It usually reads low, and it failed its check on films. For about 55 bulk oxide glasses at room temperature, it gave a median 0.8 of the measured value, and 0.65 to 1.1 for eight in ten. About a quarter of those were measured as diffusivities, which we multiplied by our own heat capacities. For 19 oxide and nitride films the median was 0.8 too, but that range was 0.5 to 1.6, and it predicted the changes between one laboratory's films no better than assuming none. In–Zn and In–Ga–Zn oxides read 0.45 to 0.75, and no oxide of Hf or Zr could be checked. Other temperatures are nearly unchecked, and the cold values can be much lower still, as Si₃N₄'s was at 100 K.", "at_300_k_w_per_m_k": 0.704, "along_x_y_and_z_at_300_k_w_per_m_k": [0.694, 0.672, 0.746], "by_temperature_w_per_m_k": {"100 K": 0.376, "150 K": 0.495, "200 K": 0.587, "250 K": 0.655, "300 K": 0.704, "400 K": 0.766, "500 K": 0.801, "600 K": 0.822}}, "dielectric_response": {"method": "Perturbation theory in r²SCAN+rVV10 by our DFT code, on a shifted 2×2×2 mesh, with the ions' part from the harmonic modes at Γ. One soft mode can dominate that part in a cell.", "known_error": "These weren't themselves checked against measurements. In 356 oxide cells both constants were a median 2% above those of a method in VASP, whose static constant erred by about 25% against measured oxides. That one was 1.6 to 1.8 times too high for five of nine films with much La or Zr, and only 0.4 to 0.6 of the four highest measured constants, those of Nb₂O₅, SrTa₂O₆, LaLuO₃ and a bismuth borate.", "electronic_dielectric_constant": 5.24, "static_dielectric_constant": 21.1, "mean_born_charges_e": {"Hf": 4.6, "Lu": 3.61, "N": -3.02, "O": -2.55, "Si": 3.26}}, "notes_on_the_results": {"remarks": ["1 of the 6 melts showed Bragg peaks at first, and ended amorphous only when cooled again, faster."]}, "run_times": ["r²SCAN+rVV10 relaxation, perturbation theory with a field and Allen–Feldman sums in our DFT code (101 atoms): 889 s on 16 vCPUs (AMD EPYC)."]}